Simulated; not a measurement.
{"formula": "MnRhPt14", "space_group": "Amm2", "property": "Bader charges", "method": {"name": "r²SCAN, with Bader's analysis of the density", "program": "our DFT code", "known_error": "In our tests on over 100 crystals, our DFT code's and VASP's mean charges of an element differed by 0.01 e in the median, and by about 0.3 e at most, in perchlorates, where our DFT code's match a calculation with all the electrons."}, "notes": ["Sites are numbered by element in the order of the structure's list, and are given only where an element's atoms differ by 0.05 e or more.", "A Bader charge is not an oxidation state: in a salt it's usually smaller, and in an alloy it also counts how the atoms share the space.", "Our own script averages the atoms' charges, and gives any maximum of the density on a bond between two like atoms of a non-metal or metalloid to those atoms.", "Electrons between the atoms, as in an electride, count as an atom's unless the density has a maximum there.", "The values leave out spin–orbit coupling.", "The remaining notes are on the crystal's structure and ground state.", "The magnetic orders were compared without spin–orbit coupling, which is strong on Rh, and can change which is lowest.", "r²SCAN can give a metal moments that are too large, or that the real one lacks, and can choose the wrong order."], "structure": {"cell": {"a": 9.22, "b": 5.517, "c": 9.547}, "sites": [["Mn", "2a", 0, 0, 0], ["Rh", "2a", 0, 0, 0.499], ["Pt", "2b", 0.5, 0, 0.1652], ["Pt", "2b", 0.5, 0, 0.6657], ["Pt", "4c", 0.2459, 0, 0.8335], ["Pt", "4c", 0.2474, 0, 0.3332], ["Pt", "4d", 0, 0.2492, 0.251], ["Pt", "4e", 0.5, 0.2498, 0.9156], ["Pt", "8f", 0.2438, 0.2498, 0.0818]], "relaxed_in": "r²SCAN", "starting_structure": "a calculated one from the Alexandria database"}, "values": {"mean_charges_e": {"Mn": 1.1, "Rh": 0.15, "Pt": -0.09}, "charges_of_unlike_sites_e": {"Pt1": -0.03, "Pt2": -0.03, "Pt3": -0.09, "Pt4": -0.02, "Pt5": -0.22, "Pt6": -0.02, "Pt7": -0.12}, "mean_basin_volumes_Å3": {"Mn": 9.6, "Rh": 14.0, "Pt": 15.7}}, "ground_state": {"method": "r²SCAN", "program": "our DFT code", "energy_above_hull_meV_per_atom": 45, "magnetic_order": "antiferromagnetic"}, "run_times": {"this_property": ["Our DFT code, r²SCAN single point with Bader charges (32 atoms, 384 k-points, spin-polarised): 21 min on 16 vCPUs (Intel Xeon)."]}}